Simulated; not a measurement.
{"formula": "Pt4Cu7Au", "space_group": "P-3m1", "property": "Mössbauer parameters", "of": {"nucleus": "197Au"}, "method": {"name": "r²SCAN", "program": "dft", "known_error": "Those of linear gold(I) were 11 to 38% too small, and those of square-planar gold(III) up to 1.9 mm/s off, most of all where the measured one is near zero."}, "notes": ["Spin–orbit coupling is left out, which can move the gradients at and beside Pt and Au. In our tests it moved some heavy elements' by next to nothing, and Bi's in Bi₂Se₃ by over half."], "values": {"sites": {"Au": {"isomer_shift_mm_per_s": null, "quadrupole_splitting_mm_per_s": 1.0, "Vzz_1e21_V_per_m2": 9.4, "asymmetry": 0, "Vzz_axis": "along c"}}}, "structure": {"cell": {"a": 2.716, "c": 25.384}, "sites": [["Pt", "2d", "1/3", "2/3", 0.0838], ["Pt", "2d", "1/3", "2/3", 0.3286], ["Cu", "1a", 0, 0, 0], ["Cu", "2c", 0, 0, 0.2442], ["Cu", "2d", "1/3", "2/3", 0.5877], ["Cu", "2d", "1/3", "2/3", 0.8319], ["Au", "1b", 0, 0, 0.5]], "relaxed_in": "r²SCAN", "starting_structure": "a calculated one from the Alexandria database"}, "ground_state": {"method": "r²SCAN", "program": "dft", "energy_above_hull_meV_per_atom": 54, "magnetic_order": "none"}, "notes_on_the_results": {"notes": ["The parameters are for atoms at rest. Velocities are for the γ ray of 77.3 keV. The splitting has the sign of eQVzz, for the ground level's tabulated quadrupole moment Q of +547 mb (Stone, IAEA, INDC(NDS)-0833, 2021).", "At Au the isomer shift comes out as +1.08 mm/s.", "At Au, a coarser mesh of k-points changes the quadrupole splitting by 0.07 mm/s.", "By Löwdin's projections in the DFT code, Au's d orbitals hold 9.73 electrons, and dxy + dx²−y² − (dxz + dyz)/2 − dz² is −0.03, with z along the axis of Vzz. These counts move charge from anions to cations, so they compare only between sites with like neighbours, and to about 0.03 electron. A positive imbalance makes Vzz more positive, but uneven p orbitals, which aren't counted, often outweigh it.", "The isomer shift is against a source in Pt, from the density at the nucleus by a straight line that is fitted to the measured shifts of 12 sites. It misses those by nearly a fifth of their range, so the shift isn't given as a value."]}, "run_times": {"this_property": ["r²SCAN single point with electric field gradients (12 atoms, 1,152 k-points): 33 s on 4 vCPUs (Intel Xeon).", "r²SCAN single point with electric field gradients on a coarser k-mesh as a check (12 atoms, 648 k-points): 82 s on 4 vCPUs (Intel Xeon).", "r²SCAN single point (12 atoms, 648 k-points): 81 s on 4 vCPUs (Intel Xeon).", "Together these used 13 vCPU-minutes."]}}